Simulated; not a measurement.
{"formula": "GaSiTe", "space_group": "R-3m", "property": "band gap", "method": {"name": "HSE06, without phonons or spin–orbit coupling, but for the values that name the coupling", "program": "dft", "known_error": "In our tests on 150 semiconductors to which it gave 1 to 4 eV, HSE06 missed the measured gap by 0.3 eV on average, and was up to about 1 eV too narrow in ionic ones."}, "notes": ["HSE06's band edges were sought on its k-mesh, at points where the ground state's bands lie at or near their edges, and where its own levels pointed to a narrower gap. So a place that symmetry doesn't fix is usually taken from those bands, and is only rough.", "The change that spin–orbit coupling makes to the gap is from HSE06 made self-consistent with it.", "In our tests on 16 gaps under 4 eV, HSE06 with the coupling was 0.2 eV narrower than measured on average, and it can be 1 eV narrower in an ionic crystal.", "Coordinates of k are in the reciprocal axes of the conventional cell."], "structure": {"cell": {"a": 3.982, "c": 34.869}, "sites": [["Ga", "6c", 0, 0, 0.2455], ["Si", "6c", 0, 0, 0.177], ["Te", "6c", 0, 0, 0.3841]], "relaxed_in": "r²SCAN+rVV10", "starting_structure": "a calculated one, made by putting other elements into a structure from the Materials Project or the Crystallography Open Database and relaxing it with the learned potential PET-OMat"}, "values": {"band_gap_eV": 1.17, "gap_type": "indirect", "valence_top_at": "zone-boundary point k = (0, 0, 1.5)", "conduction_bottom_at": "near k = (0, 0.43, 0.5)", "least_direct_gap_eV": 1.62, "least_direct_gap_at": "zone-boundary point k = (0, 0, 1.5)", "band_gap_with_spin_orbit_eV": 1.08, "least_direct_gap_with_spin_orbit_eV": 1.53}, "ground_state": {"method": "r²SCAN+rVV10", "program": "dft", "energy_above_hull_meV_per_atom": 25, "band_gap_eV": 0.78, "band_gap_with_spin_orbit_eV": 0.71, "magnetic_order": "none"}, "run_times": {"this_property": ["HSE06 single point with band energies, 2 runs (6 atoms): 7 s (25 k-points, bands at 2 k-points) and 17 s (98 k-points, bands at 3 k-points) on 16 vCPUs.", "HSE06+SOC single point with band energies (6 atoms, 25 k-points, bands at 2 k-points): 30 s on 16 vCPUs (AMD EPYC).", "Together these used 14 vCPU-minutes."]}}